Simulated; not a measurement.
{"formula": "GeS2", "space_group": "P4_2/nmc", "property": "point defect", "of": {"defect": "Ge vacancy"}, "method": {"name": "HSE06 supercell at one k-point, with the atoms held where r²SCAN+rVV10 left them after a search in PBEsol, and corrected for its size", "program": "VASP 6.6.1, with our DFT code for the band gap and the permittivities, and pydefect 0.10.1 for the correction"}, "notes": ["Charges from +2 to −4 were calculated, in a supercell of 48 atoms whose images lie 9.8 Å apart. There, at one mean-value k-point, away from Γ, VASP relaxed 37 defect structures with PBEsol, and then, with r²SCAN+rVV10, the best at each charge that the defect held. A relaxation stops, often at its first step in the second functional, once it is predicted to gain under 4 meV more in the first or 8 meV in the second, and that gain is counted. One that runs out of steps may have up to 50 meV left. The size correction (after Kumagai and Oba) uses a static permittivity of 5.2 to 10.1 by axis.", "VASP then ran HSE06 on six of the defect's structures and on the perfect cell, with the atoms held. Those are the states that were stable in r²SCAN or might become so, and the hybrid hasn't tested any other charge. The valence-band top is the perfect cell's highest level, moved by r²SCAN's step from its k-point to the true top, and the gap of 2.3 eV is HSE06's by our DFT code.", "At a charge of −2 or above, the vacancy's holes can bond the anions around it in many ways. So further starting structures brought those anions together, or moved one towards the empty site. The most promising new structures, if any, were also relaxed in r²SCAN+rVV10, and count where it finds them clearly lower. A still lower one isn't ruled out.", "Only the nearest neighbours are listed, so longer bonds may be left out.", "The remaining notes are on the crystal's structure and ground state.", "A real form can lie above another if it is made at high pressure or temperature. DFT can also misrank two forms, as r²SCAN puts rutile above anatase, and hcp Co above bcc.", "The gap in r²SCAN+rVV10 is typically 20 to 30% too narrow, by our tests."], "caution": "Some of these results are doubtful; see the notes after them.", "values": {"host_band_gap_eV": 2.26, "stable_charges": [1, 0, -2], "further_charges_may_be_stable": true, "transition_levels": [{"charges": "+1/0", "above_valence_band_eV": 0.39, "below_conduction_band_eV": 1.87}, {"charges": "0/-2", "above_valence_band_eV": 1.6, "below_conduction_band_eV": 0.66}]}, "structure": {"origin_choice": 2, "cell": {"a": 3.476, "c": 11.006}, "sites": [["Ge", "2a", 0.75, 0.25, 0.75], ["S", "4d", 0.25, 0.25, 0.1221]], "relaxed_in": "r²SCAN+rVV10", "starting_structure": "a calculated one from the Materials Project"}, "ground_state": {"method": "r²SCAN+rVV10", "program": "our DFT code", "energy_above_hull_meV_per_atom": 26, "magnetic_order": "none"}, "notes_on_the_results": {"notes": ["As the Fermi level rises through the gap, the defect's charge goes from +1 to 0, then −2. (+1/0) lies 0.39 eV above the valence-band top and 1.87 eV below the conduction-band bottom. (0/−2) lies 1.60 eV above the valence-band top and 0.66 eV below the conduction-band bottom. It takes more than one electron at once, but there the charge −1 lies 0.04 eV higher, so near that a negative U isn't shown.", "Counting from the valence-band top, the study from r²SCAN+rVV10's energies, in the same gap, has (+1/0) at 0.40 eV; (0/−1) at 1.41 eV; (−1/−2) at 1.55 eV.", "At a charge of −2, one S atom nearby moves 1.0 Å towards the site, and then has 1 S at 2.02 Å and 1 Ge at 2.33 Å, while one other S atom moves 0.8 Å towards the site. At a charge of 0, one S atom nearby moves 1.1 Å towards the site, and then has 1 S at 2.02 Å and 1 Ge at 2.30 Å, while 3 other S atoms move 0.6 to 0.9 Å, and 4 atoms have between them formed 2 S–S bonds of 2.02 to 2.07 Å. At a charge of +1, with one unpaired electron and 89% of the atoms' spin on two S, one S atom nearby moves 1.1 Å towards the site, and then has 1 S at 2.02 Å and 1 Ge at 2.30 Å, while 4 other S atoms move 0.6 to 0.9 Å, and 4 atoms have between them formed 2 S–S bonds of 2.02 to 2.06 Å.", "At a charge of +2, HSE06 leaves a force of 0.8 eV/Å, net of any in the perfect cell, on an atom of a localised state that misses being stable by 0.35 eV, so that state might gain up to some tenths of an eV by relaxing.", "The remaining notes are on the crystal's structure and ground state.", "The crystal lies 26 meV per atom above another structure of this formula, a measured one (COD 1528803) in space group I-42d, whose strongest bonds, judged by their lengths, form a three-dimensional network."], "on_the_method": {"known_error": "This sort of defect wasn't checked systematically, but donors' levels deeper than 0.1 eV were 0.3 eV from measured ones on average, and anion vacancies' 0.5 eV."}}, "run_times": {"this_property": ["Our DFT code, r²SCAN single point, 2 runs (6 atoms): 6 s (64 k-points) and 7 s (288 k-points) on 4 vCPUs (AMD EPYC).", "Our DFT code, r²SCAN single point with band energies, 2 runs (6 atoms, 64 k-points): 7 s (bands at 21 k-points) and 8 s (bands at 67 k-points) on 4 vCPUs (AMD EPYC).", "Our DFT code, HSE06 single point with band energies (6 atoms, 98 k-points, bands at 4 k-points): 30 s on 16 vCPUs (AMD EPYC).", "Our DFT code, r²SCAN single point with band energies (6 atoms, 144 k-points, bands at 4 k-points): 6 s on 4 vCPUs (AMD EPYC).", "Our DFT code, r²SCAN DFPT Γ-point phonons, permittivity and Born charges with their ground state (6 atoms, 128 k-points, 432-point k-mesh for the density and further k-points of its own for the field's response): 29 s on 16 vCPUs (AMD EPYC).", "pydefect, finite-size charge corrections, 41 runs: 2 to 3 s each on 4 vCPUs, summing to 93 s.", "Its runs, timed or not, include those on the perfect crystal, and the semilocal search for the defect's structures."]}}